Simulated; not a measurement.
{"formula": "VIr", "space_group": "Cmmm", "property": "Bader charges", "method": {"name": "r²SCAN, with Bader's analysis of the density", "program": "our DFT code", "known_error": "In our tests on over 100 crystals, our DFT code's and VASP's mean charges of an element differed by 0.01 e in the median, and by about 0.3 e at most, in perchlorates, where our DFT code's match a calculation with all the electrons."}, "notes": ["Sites are numbered by element in the order of the structure's list, and are given only where an element's atoms differ by 0.05 e or more.", "A Bader charge is not an oxidation state: in a salt it's usually smaller, and in an alloy it also counts how the atoms share the space.", "Our own script averages the atoms' charges, and gives any maximum of the density on a bond between two like atoms of a non-metal or metalloid to those atoms.", "Electrons between the atoms, as in an electride, count as an atom's unless the density has a maximum there.", "The values leave out spin–orbit coupling.", "The remaining notes are on the crystal's structure and ground state.", "A crystal with this formula and space group has been made, but this one began from another, predicted structure, and needn't have the same arrangement of atoms."], "caution": "The crystal's structure or ground state is in some doubt; see the notes after the results.", "structure": {"cell": {"a": 7.141, "b": 7.741, "c": 3.966}, "sites": [["V", "2a", 0, 0, 0], ["V", "2b", 0.5, 0, 0], ["V", "4j", 0, 0.2148, 0.5], ["Ir", "4e", 0.25, 0.25, 0], ["Ir", "4h", 0.2779, 0, 0.5]], "relaxed_in": "r²SCAN", "starting_structure": "a calculated one from the Alexandria database"}, "values": {"mean_charges_e": {"V": 1.19, "Ir": -1.19}, "charges_of_unlike_sites_e": {"V1": 1.03, "V2": 1.32, "V3": 1.2}, "mean_basin_volumes_Å3": {"V": 9.1, "Ir": 18.4}}, "ground_state": {"method": "r²SCAN", "program": "our DFT code", "energy_above_hull_meV_per_atom": 27, "magnetic_order": "antiferromagnetic"}, "notes_on_the_results": {"notes": ["The remaining notes are on the crystal's structure and ground state.", "The crystal lies 27 meV per atom above another structure of this formula, a measured one (COD 2310206) in space group Cmmm too but with its atoms arranged differently.", "DFT often gives a metal weak moments that the real one lacks, so this one's may not be real."]}, "run_times": {"this_property": ["Our DFT code, r²SCAN single point with Bader charges (8 atoms, 784 k-points, spin-polarised): 1.9 min on 16 vCPUs (Intel Xeon)."]}}